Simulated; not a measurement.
{"formula": "CrNi4Ru", "space_group": "C2/m", "property": "altermagnetism and spin splitting", "method": {"name": "r²SCAN", "program": "dft", "known_error": "Its classing of a given order agreed with a second analysis for all 137 antiferromagnets in our tests, so it is as sure as the calculated order and structure."}, "notes": ["In the calculated order, spins are opposed in half of the Cr–Cr pairs at 4.35 Å and in all at 4.38 Å. The real crystal's pattern can be another.", "The remaining notes are on the crystal's structure and ground state.", "r²SCAN puts the magnetic metals Cr, Fe and Co too low in energy beside many of their compounds, so one that has been made can seem unstable, most of all where that element is among its competing phases.", "r²SCAN can give a metal moments that are too large, or that the real one lacks, and can choose the wrong order."], "values": {"is_altermagnet": false, "largest_spin_moment_within_a_sphere_μB": 2.41}, "structure": {"cell": {"a": 4.382, "b": 7.511, "c": 4.381, "beta": 109.7}, "sites": [["Cr", "2a", 0, 0, 0], ["Ni", "4g", 0, 0.3333, 0], ["Ni", "4h", 0, 0.1682, 0.5], ["Ru", "2d", 0, 0.5, 0.5]], "relaxed_in": "r²SCAN", "starting_structure": "a calculated one from the Alexandria database"}, "ground_state": {"method": "r²SCAN", "program": "dft", "energy_above_hull_meV_per_atom": 57, "magnetic_order": "antiferromagnetic"}, "notes_on_the_results": {"notes": ["It isn't an altermagnet, since a translation takes one spin's atoms to the other's, which makes the two spins' bands the same at every k-point. None of the orders that were searched is one."]}}